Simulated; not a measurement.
{"formula": "CsUO3F", "space_group": "P2_1/m", "property": "lattice thermal conductivity", "of": {"temperature_K": 300}, "method": {"name": "the phonons' Boltzmann equation with three-phonon, four-phonon and isotope scattering, and wave-like tunnelling between branches, on forces from r²SCAN", "program": "The DFT code, phono3py 4.13 and FourPhonon 1.3, with our own scripts for the force constants", "known_error": "In our test of r²SCAN near 300 K on 7 crystals with such strongly damped phonons, it was typically a factor of 1.4 from the measured value, and mostly too low."}, "notes": ["The crystal is taken as perfectly ordered, and any mixing of its elements on one kind of site, as in a solid solution, would usually lower the conductivity, and greatly if their masses differ widely.", "The conductivity is a mean over directions, for the perfect lattice as it is at 0 K, whether or not that survives to this temperature.", "The force constants were fitted to the forces in 118 randomly displaced supercells, with Born charges found by perturbation theory with r²SCAN.", "The strongest bonds set the cubic forces' share, which says little of a loosely held atom.", "The carriers' medians are weighted by the heat that each mode carries, and that of the free path needn't be the product of the other two. These medians follow whichever modes still carry the heat, so more scattering can raise them.", "The carriers' speed along a direction is only its part that way, and the figures that name no direction are of the mean.", "Branches are counted from the lowest at each wavevector.", "The phonons' mesh has 735 wavevectors, and a listed mode's share of the heat is that of all its equivalent wavevectors together. The modes nearest Γ also stand for the longer waves that the mesh misses, so their shares, and those of the lowest frequencies, depend on the mesh.", "Tunnelling between branches is in the conductivity, and is left out of the shares of the heat and of the medians.", "Wavevectors q are in the reciprocal axes of the conventional cell.", "The vibrations are calculated without spin–orbit coupling, which can shift them with such heavy atoms.", "The remaining notes are on the crystal's structure and ground state.", "Where empty 5f levels set the gap, that in r²SCAN can be far narrower than a hybrid functional's, and we haven't tested it against measurement.", "With spin–orbit coupling a gap in r²SCAN is usually too narrow, so it needn't be nearer the real one than the gap without."], "caution": "Some of these results are doubtful; see the notes after them.", "values": {"conductivity_W_per_m_K": 1.5, "conductivity_by_axis_W_per_m_K": {"a": 1.1, "b": 2.7, "c": 0.82}, "principal_conductivities_W_per_m_K": [0.77, 1.1, 2.7], "isotopically_pure_conductivity_W_per_m_K": 1.5, "conductivity_in_100_nm_grains_W_per_m_K": 1.3, "conductivity_by_axis_within_one_100_nm_grain_W_per_m_K": {"a": 0.91, "b": 2.5, "c": 0.7}, "frequency_below_which_heat_is_carried_in_100_nm_grains_cm-1": {"50%": 53, "90%": 503}, "percent_of_heat_by_the_lowest_three_branches_in_100_nm_grains": 47, "lattice_thermal_diffusivity_mm2_per_s": 0.83, "isochoric_heat_capacity_MJ_per_m3_K": 1.82, "heat_carriers": {"median_free_path_nm": 5.5, "median_speed_km_per_s": 1.8, "median_lifetime_ps": 3.9, "percent_of_heat_capacity_that_carries_half_the_heat": 3.3}, "heat_carriers_along_the_best_direction": {"median_speed_km_per_s": 1.6, "median_lifetime_ps": 2.7, "percent_of_heat_capacity_that_carries_half_the_heat": 3.7}, "heat_carriers_along_the_worst_direction": {"median_speed_km_per_s": 1.2, "median_lifetime_ps": 7.4, "percent_of_heat_capacity_that_carries_half_the_heat": 0.38}, "frequency_below_which_heat_is_carried_cm-1": {"50%": 44, "90%": 478}, "percent_of_heat_by_frequency_cm-1": {"0 to 100": 72, "100 to 200": 5, "200 to 300": 3, "300 to 400": 3, "400 to 500": 7, "500 to 600": 4, "600 to 700": 0, "700 to 800": 1, "over 800": 4}, "percent_of_heat_by_branch": {"1": 20, "2": 17, "3": 16, "4": 3, "5": 4, "6": 3, "7 to 36": 36}, "modes_that_carry_the_most_heat": [{"branch": 3, "at": "q = (1/7, 0, 0)", "equivalent_wavevectors": 2, "frequency_cm-1": 20, "speed_km_per_s": 3.0, "lifetime_ps": 23, "percent_of_heat": 1.6}, {"branch": 3, "at": "q = (1/7, 0, −1/7)", "equivalent_wavevectors": 2, "frequency_cm-1": 20, "speed_km_per_s": 2.9, "lifetime_ps": 24, "percent_of_heat": 1.6}, {"branch": 3, "at": "q = (0, 1/15, 1/7)", "equivalent_wavevectors": 4, "frequency_cm-1": 23, "speed_km_per_s": 3.3, "lifetime_ps": 10, "percent_of_heat": 1.4}, {"branch": 1, "at": "q = (0, 1/15, 0)", "equivalent_wavevectors": 2, "frequency_cm-1": 2, "speed_km_per_s": 1.7, "lifetime_ps": 62, "percent_of_heat": 1.2}, {"branch": 3, "at": "q = (0, 1/15, 0)", "equivalent_wavevectors": 2, "frequency_cm-1": 22, "speed_km_per_s": 3.7, "lifetime_ps": 13, "percent_of_heat": 1.1}, {"branch": 3, "at": "q = (1/7, 1/15, −1/7)", "equivalent_wavevectors": 4, "frequency_cm-1": 28, "speed_km_per_s": 3.2, "lifetime_ps": 8.9, "percent_of_heat": 1.1}, {"branch": 3, "at": "q = (1/7, 1/15, 0)", "equivalent_wavevectors": 4, "frequency_cm-1": 29, "speed_km_per_s": 3.3, "lifetime_ps": 8.0, "percent_of_heat": 1.0}, {"branch": 1, "at": "q = (1/7, 1/15, −1/7)", "equivalent_wavevectors": 4, "frequency_cm-1": 12, "speed_km_per_s": 2.0, "lifetime_ps": 19, "percent_of_heat": 1.0}], "heat_capacity_weighted_anharmonic_linewidth_percent_of_frequency": 6.0, "cubic_forces_at_classical_thermal_displacements_percent_of_harmonic": 16, "four_phonon_percent_of_heat_carrying_phonons_scattering": 13, "tunnelling_percent_of_conductivity": 14}, "structure": {"cell": {"a": 7.639, "b": 3.921, "c": 8.208, "beta": 111.18}, "sites": [["Cs", "2e", 0.194, 0.25, 0.2834], ["U", "2e", 0.338, 0.25, 0.8064], ["O", "2e", 0.1456, 0.25, 0.8909], ["O", "2e", 0.4911, 0.25, 0.6788], ["O", "2e", 0.5309, 0.25, 0.0945], ["F", "2e", 0.829, 0.25, 0.3706]], "relaxed_in": "r²SCAN", "starting_structure": "a calculated one, made by putting other elements into a structure from the Materials Project or the Crystallography Open Database and relaxing it with the learned potential PET-OMat"}, "ground_state": {"method": "r²SCAN", "program": "dft", "energy_above_hull_meV_per_atom": 26, "magnetic_order": "none"}, "notes_on_the_results": {"notes": ["The direction of the lowest principal value lies 2° from the normal to a and b.", "The conductivity would be 19% higher without four-phonon scattering, and 3% lower in the relaxation-time approximation.", "Our own correction for the longest sound waves, which phono3py's mesh samples poorly, gives 7% of the conductivity.", "The grains' walls are taken to scatter every phonon. The conductivity in grains includes 0.21 W/(m K) of tunnelling, which was calculated again with the walls' scattering added to the modes' widths. The values by axis within one grain include tunnelling.", "Tunnelling isn't calculated again for the mean values without four-phonon scattering and with one isotope of each element, but is held at 0.21 W/(m K).", "By the fitted force constants, the lowest optical mode at Γ is 43 cm⁻¹, moving the atoms mostly along b, with 86% of its kinetic energy on Cs and 10% on U; and the lowest mode of the waves that double the cell, at q = (0, 0, 1/2), is 13 cm⁻¹, with 55% of its kinetic energy on U, 31% on Cs and 10% on O. Under 40 cm⁻¹ the fit can be off by tens of cm⁻¹, and can hide a weak instability. A mode can be low because its atoms are heavy, so these shares needn't show which atom is held most loosely.", "At 300 K its phonons are strongly damped. Heat then also shifts their frequencies, which is left out, and can change the value by a third or more.", "In its harmonic spectrum, by frozen waves, a mode at Γ or on the zone's boundary is too soft, beside the calculation's noise, to be sure of its frequency or that it's real."]}, "run_times": {"this_property": ["Drawing of randomly displaced supercells: 2 s on 4 vCPUs (AMD EPYC).", "r²SCAN single point, 74 runs: from 8 s (60 atoms, 4 k-points) to 33 s (60 atoms, 8 k-points) on 16 vCPUs (Intel Xeon), summing to 19 min.", "r²SCAN single point, 48 runs: from 18 s (36 atoms, 4 k-points) to 39 s (48 atoms, 4 k-points) on 4 vCPUs (Intel Xeon), summing to 23 min.", "r²SCAN DFPT permittivity and Born charges with their ground state (12 atoms, 72 k-points, 288-point k-mesh for the field's response in a reduced basis, 432-point k-mesh for the sum of the electric susceptibility): 4.4 min on 16 vCPUs (Intel Xeon).", "phono3py and FourPhonon, phonon Boltzmann transport with three-phonon scattering and randomly sampled four-phonon processes, after a fit of force constants to given forces (12 atoms, 735 three-phonon q-points): 4.0 min on 16 vCPUs (AMD EPYC).", "Together these used 8.9 vCPU-hours."]}}